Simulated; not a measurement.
{"formula": "Ta2NbW3", "space_group": "Cmmm", "property": "relaxed structure and formation energy", "method": {"name": "r²SCAN", "program": "dft", "known_error": "On alloys and other crystals with few anions or none in our tests, it missed measured formation enthalpies by 0.05 eV per atom and volumes by 1.5% on average. Its competing phases and elements may have used any of our builds. Put on one zero, their energies agreed within 0.13 meV per atom in nine of ten, but about one magnetic run in fifty ended in another state."}, "notes": ["A learned potential took the relaxation's first steps, and DFT finished it. No distortion of lower symmetry was looked for, except any that an order of spins or orbitals brings, so the crystal may be unstable against one.", "The values with spin–orbit coupling rest on a further run, with no atom moved. All the others leave it out.", "The hull is built from a list of measured and predicted phases of these elements, in the same method. Most of those were relaxed by a learned potential and then loosely by DFT, which in a few left the potential's cell as it was.", "In our tests the cohesive energies of 22 transition metals missed by 0.4 eV per atom on average, and a compound carries its elements' errors in proportion.", "The states at the Fermi level are averaged over about 0.1 eV.", "A label such as Ta1 counts that element's sites, in the structure's order.", "The formation energy is relative to bcc Ta, bcc Nb and bcc W.", "Our list of phases has no other structure of this formula, so none was compared."], "structure": {"cell": {"a": 4.572, "b": 13.713, "c": 6.427}, "sites": [["Ta", "2a", 0, 0, 0], ["Ta", "2d", 0, 0, 0.5], ["Ta", "4i", 0, 0.3333, 0], ["Nb", "4j", 0, 0.3339, 0.5], ["W", "4l", 0, 0.5, 0.25], ["W", "8n", 0, 0.1668, 0.2504]], "relaxed_in": "r²SCAN", "before_relaxation": {"source": "a calculated one from the Alexandria database", "space_group": "Cmmm", "cell": {"a": 4.578, "b": 13.732, "c": 6.496}, "sites": [["Ta", "2a", 0, 0, 0], ["Ta", "2d", 0, 0, 0.5], ["Ta", "4i", 0, 0.3332, 0], ["Nb", "4j", 0, 0.3338, 0.5], ["W", "4l", 0, 0.5, 0.2498], ["W", "8n", 0, 0.1667, 0.2501]]}}, "values": {"formation_energy_eV_per_atom": -0.077, "energy_above_hull_meV_per_atom": 21, "cohesive_energy_eV_per_atom": 7.78, "band_gap_eV": 0.0, "states_at_fermi_level_per_eV_per_atom": 0.72, "unenhanced_sommerfeld_coefficient_mJ_per_K2_per_mol_of_atoms": 1.69, "density_g_per_cm3": 16.59, "volume_Å3_per_atom": 16.79, "magnetic_order": "none", "formation_energy_with_spin_orbit_eV_per_atom": -0.072, "band_gap_with_spin_orbit_eV": 0.0, "states_at_fermi_level_with_spin_orbit_per_eV_per_atom": 0.74, "dimensions_of_bonding": 3, "is_polar": false, "nearest_neighbours_Å": {"Nb–W": 2.79, "Ta–W": 2.79}, "neighbours": {"Ta1": "8 W (4 at 2.79 and 4 at 2.80 Å) and 6 Ta (2 at 3.21 and 4 at 3.23 Å)", "Ta2": "8 W at 2.79 Å, 2 Ta at 3.21 Å and 4 Nb at 3.23 Å", "Ta3": "8 W (4 at 2.79 and 4 at 2.80 Å), 2 Nb at 3.21 Å and 4 Ta at 3.23 Å", "Nb": "8 W (6 at 2.79 and 2 at 2.80 Å), 4 Ta (2 at 3.21 and 2 at 3.23 Å) and 2 Nb at 3.24 Å", "W1": "2 Nb at 2.79 Å, 6 Ta at 2.79 Å and 6 W (2 at 3.21 and 4 at 3.23 Å)", "W2": "5 Ta (2 at 2.79 and 3 at 2.80 Å), 3 Nb (2 at 2.79 and 1 at 2.80 Å) and 6 W (1 at 3.21, 1 at 3.22 and 4 at 3.23 Å)"}, "lowest_mixture_of_other_formulas": [{"formula": "Ta2W3", "space_group": "I4/mmm", "share_of_atoms": 0.833, "formation_energy_eV_per_atom": -0.117, "structure_is_from": "our own calculations"}, {"formula": "Nb", "share_of_atoms": 0.167}], "energy_above_that_mixture_meV_per_atom": 21}, "notes_on_the_results": {"notes": ["The relaxed crystal is itself among the listed phases, one from Alexandria.", "No lower state came from starting with parallel or opposed spins."]}, "run_times": {"relaxation_and_ground_state": ["The learned potential PET-MAD, first guess at the structure, which DFT may not use (12 atoms): 21 s on 4 vCPUs (AMD EPYC).", "r²SCAN single point, 17 runs (12 atoms): from 20 s (160 k-points, light settings) to 54 s (160 k-points, spin-polarised, light settings) on 4 vCPUs (Intel Xeon), summing to 11 min.", "r²SCAN single point, 3 runs (spin-polarised, light settings): from 9 s (12 atoms, 160 k-points) to 24 s (24 atoms, 80 k-points) on 16 vCPUs (AMD EPYC), summing to 44 s.", "r²SCAN relaxation, 2 runs (12 atoms, 5 steps): 7 s (192 k-points) and 10 s (432 k-points) on 16 vCPUs (AMD EPYC).", "r²SCAN single point with band energies (12 atoms, 216 k-points, bands at 214 k-points): 31 s on 16 vCPUs (Intel Xeon).", "r²SCAN single point with density of states (12 atoms, 135 k-points, 1,080-point k-mesh for the density of states): 6 s on 16 vCPUs (AMD EPYC).", "r²SCAN+SOC single point with density of states (12 atoms, 135 k-points, 1,080-point k-mesh for the density of states): 65 s on 16 vCPUs (Intel Xeon).", "Together these used 88 vCPU-minutes."]}}